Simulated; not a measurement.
{"material": "amorphous SiO₂/largely crystalline HfO₂ with an oxide layer of 50% Nb and 50% W", "family": "dipole layers between amorphous silica and largely crystalline hafnia", "design": {"dopant": "W", "codopant": "Nb", "share": 50}, "added_cations_1e14_per_cm2": {"Nb": 3.63, "W": 3.63}, "method": "Learned potentials made this structure. NEP89 quenched the two films, and PET-MAD relaxed them, and then, with every mass set to 25 u, melted the middle of the stack at 5000 K, held it at 3200 K for 4.5 ps, cooled it to 1400 K in 9 ps and then to 100 K, and relaxed it. r²SCAN at 500 eV (PAW, Γ point, dipole correction) then relaxed it for up to 12 steps, towards 0.12 eV/Å. Atoms tagged 0 stayed where the potentials put them, and those tagged 2 moved as one body. The undoped stacks' and crystalline oxides' values were calculated beforehand in the DFT code, with the same PAW files. A threshold shift is the vacuum step of a blank, which is the same stack with a layer of HfO₂, less this stack's.", "check_against_measurements": "This method missed its check: for six elements, differences between mean shifts were 0.32 V off, where 0.25 was allowed and predicting no change gives 0.44. That supports a large change's direction, and not its size. The other quantities are unchecked. No measured shift was compared for Nb. No measured shift was compared for W.", "limits": "There is no silicon channel, gate metal or fixed charge, and the layer was put at the interface by hand. The potentials have no explicit long-range electrostatics. PET-MAD's energies favour large dipoles more than r²SCAN's do, so it probably exaggerates differences between layers. The slab's free faces can set its gap. The melt's height is fixed by an assumed volume for each oxide, which the added thickness mostly repeats.", "note": "This is one small glass. Its step scatters from glass to glass by 0.6 to 1.2 V, depending on the layer, so only the mean of many is a prediction. A state's shares are as the DFT code divides it among the atoms, and another division would give other shares.", "zero_of_the_shifts": "The blank only adds HfO₂ to HfO₂, which should shift nothing, yet its vacuum step lies 0.26 ± 0.05 V from that of the stack with no layer, for an unknown cause. So the zero of these shifts is unsure by about that much, and those from the blank were mostly more negative than the measured ones. This layer's mean shift is negative from the blank and positive from the stack with no layer, so the calculation doesn't show which way it moves a threshold.", "threshold_shift_of_all_cells_V": {"mean": -0.251, "standard_error": 0.067, "cells": 125, "mean_from_the_stack_with_no_layer": 0.015}, "r2SCAN": {"vacuum_step_hafnia_less_silica_eV": -0.19, "slab_gap_eV": 2.134, "highest_filled_state_shares": {"Si": 0.0, "O": 0.95, "Hf": 0.05, "Nb": 0.0, "W": 0.0}, "lowest_empty_state_shares": {"Si": 0.02, "O": 0.38, "Hf": 0.0, "Nb": 0.0, "W": 0.59}, "threshold_shift_V": -1.893, "largest_force_left_eV_per_angstrom": 0.061, "dopants": {"Nb": {"effective_coordination_number": 4.32, "oxygen_bond_angstrom": 1.897, "share_of_its_oxygens_on_Si": 0.24, "share_of_its_oxygens_on_Hf": 0.35}, "W": {"effective_coordination_number": 4.17, "oxygen_bond_angstrom": 1.808, "share_of_its_oxygens_on_Si": 0.18, "share_of_its_oxygens_on_Hf": 0.18}}, "Si_O_Si_bridges": 44, "oxygens_on_one_Si": 8, "O_O_bonds": 0}, "structure_from_the_learned_potentials": {"cell_angstrom": [10.5, 10.5, 30.0], "elements": "Si Si Si O O Si O Si O O O O O Si O Si O Si O O O Si O O Si O O O O O Si Si Si O Si Si O Si O O O O Si O Si O O O O O Si Si O O O Si Si O O O Si O O Si O O O O O O O O Hf O O O Hf O O O O O O O O O O O Hf Hf O O O O Hf O Hf Hf Hf Hf Hf O O O O Hf O Hf O Hf Hf O O O O Hf O O Hf O Hf Hf Hf O O Hf Hf O Hf Hf O O O O Hf O O O O O O O O O O Nb O O O O Nb O O O O Nb W O O O W O O W Nb O O O O O O O O W", "tags": "100000100111101010100010000011111100110000011010001111111110111101101000122212212212222111111221112121211212122211211122211221112212212111221221111111111111111111111111111111", "positions_angstrom": [[4.053, 6.324, 11.775], [4.351, 6.326, 8.697], [2.448, 8.462, 7.848], [2.838, 4.144, 6.008], [7.627, 9.33, 5.15], [5.653, 1.527, 7.597], [5.167, 0.758, 8.907], [7.677, 0.293, 5.844], [6.146, 0.677, 6.278], [2.057, 6.347, 15.138], [5.467, 5.571, 11.978], [3.779, 6.4, 10.197], [4.066, 7.765, 12.5], [7.079, 5.138, 5.95], [7.691, 8.119, 13.67], [1.261, 4.443, 6.258], [1.738, 3.678, 10.352], [0.442, 7.311, 6.199], [4.223, 9.55, 10.624], [1.574, 8.473, 6.464], [0.241, 3.421, 5.456], [9.214, 2.897, 5.773], [9.076, 5.138, 11.888], [8.537, 1.519, 5.114], [8.112, 7.9, 5.78], [5.745, 7.101, 8.538], [7.882, 7.853, 7.401], [10.353, 6.924, 7.649], [9.589, 4.024, 9.66], [10.347, 0.164, 11.517], [0.129, 7.51, 9.177], [9.208, 10.077, 10.499], [8.425, 4.858, 10.438], [0.535, 6.116, 9.952], [7.291, 6.694, 8.39], [4.309, 4.074, 6.686], [4.422, 3.352, 10.922], [5.766, 4.008, 11.594], [3.362, 9.729, 8.196], [4.557, 2.524, 6.999], [8.149, 4.062, 5.389], [8.451, 0.153, 7.262], [8.473, 1.536, 8.131], [9.588, 8.628, 9.823], [3.831, 0.105, 9.472], [7.405, 5.312, 7.542], [1.464, 8.416, 9.126], [3.285, 7.091, 7.762], [7.002, 2.208, 8.2], [9.685, 7.836, 5.346], [4.181, 9.344, 12.209], [9.542, 4.13, 13.06], [8.074, 6.319, 9.76], [2.888, 5.442, 12.479], [9.642, 2.588, 12.538], [10.059, 1.05, 12.846], [2.433, 0.994, 13.574], [8.944, 0.878, 9.552], [0.845, 0.964, 13.802], [4.376, 4.826, 8.121], [2.917, 2.698, 10.956], [7.034, 4.013, 10.575], [2.685, 2.333, 12.584], [0.633, 4.541, 9.451], [0.984, 4.418, 7.877], [2.904, 1.304, 10.094], [2.94, 10.168, 12.801], [9.368, 2.627, 7.371], [9.719, 6.913, 15.482], [7.318, 6.586, 5.216], [1.026, 5.926, 5.62], [5.529, 4.662, 5.761], [1.241, 9.946, 20.77], [3.795, 6.417, 23.064], [6.282, 1.171, 24.823], [3.795, 9.916, 23.065], [6.606, 2.917, 20.755], [6.324, 6.417, 22.866], [1.077, 6.413, 22.887], [5.136, 4.71, 21.202], [6.281, 4.668, 24.82], [3.482, 1.163, 24.884], [5.194, 1.188, 21.212], [8.722, 8.165, 24.886], [1.036, 4.664, 24.843], [6.282, 8.173, 24.816], [9.051, 2.91, 23.072], [5.162, 2.976, 19.36], [6.482, 9.901, 20.738], [3.942, 8.063, 19.432], [5.146, 8.089, 21.175], [8.592, 7.898, 17.535], [10.4, 9.936, 19.273], [6.324, 9.924, 22.862], [2.333, 6.414, 24.466], [6.949, 10.321, 15.15], [1.245, 6.445, 20.708], [9.198, 4.521, 19.49], [10.169, 1.162, 23.366], [9.092, 1.159, 19.547], [7.574, 9.915, 24.451], [3.95, 4.118, 17.314], [1.078, 9.915, 22.886], [2.471, 1.081, 20.913], [10.44, 4.622, 21.192], [2.333, 2.912, 24.466], [7.66, 7.991, 20.774], [10.166, 4.662, 23.369], [7.878, 9.954, 19.3], [7.574, 6.415, 24.453], [2.333, 9.914, 24.467], [9.051, 9.913, 23.07], [2.608, 6.401, 19.114], [10.441, 2.847, 19.282], [6.326, 2.913, 22.864], [1.302, 2.922, 20.764], [2.419, 4.729, 21.018], [7.684, 1.169, 21.042], [7.574, 2.911, 24.452], [3.482, 8.164, 24.883], [4.913, 4.666, 23.347], [3.821, 4.684, 19.542], [6.505, 6.318, 20.711], [1.079, 2.908, 22.884], [3.797, 2.915, 23.068], [9.166, 8.322, 19.46], [3.963, 1.316, 19.546], [2.414, 10.1, 18.678], [4.912, 8.168, 23.345], [4.914, 1.166, 23.346], [2.444, 8.283, 20.769], [1.038, 8.166, 24.844], [8.72, 4.661, 24.884], [7.765, 2.747, 15.873], [10.167, 8.164, 23.368], [7.731, 4.673, 20.99], [10.414, 1.149, 21.223], [6.216, 0.989, 17.708], [1.038, 1.166, 24.843], [8.724, 1.161, 24.885], [7.952, 2.869, 19.181], [9.052, 6.414, 23.074], [3.48, 4.666, 24.881], [3.11, 0.923, 15.056], [6.18, 3.322, 12.999], [8.192, 6.149, 17.035], [5.558, 9.904, 12.876], [5.106, 6.421, 19.216], [3.956, 8.761, 17.049], [7.569, 5.853, 18.792], [2.818, 10.088, 16.879], [10.191, 6.458, 19.406], [6.692, 5.472, 15.854], [0.514, 4.531, 13.608], [4.171, 4.304, 14.649], [6.634, 3.916, 14.802], [3.755, 2.869, 16.124], [8.368, 4.349, 14.14], [2.679, 2.964, 19.286], [0.586, 8.192, 13.468], [7.392, 1.053, 16.473], [3.624, 1.423, 17.354], [7.909, 9.817, 11.497], [7.362, 9.735, 13.325], [2.344, 4.742, 14.155], [8.916, 0.764, 17.294], [2.06, 3.282, 15.452], [4.913, 9.904, 19.406], [1.271, 9.133, 16.076], [5.44, 2.4, 15.512], [9.415, 4.876, 17.348], [8.847, 0.368, 13.676], [10.44, 8.231, 21.239], [0.744, 7.664, 15.075]]}, "structure_after_r2SCAN": {"cell_angstrom": [10.5, 10.5, 30.0], "elements": "Si Si Si O O Si O Si O O O O O Si O Si O Si O O O Si O O Si O O O O O Si Si Si O Si Si O Si O O O O Si O Si O O O O O Si Si O O O Si Si O O O Si O O Si O O O O O O O O Hf O O O Hf O O O O O O O O O O O Hf Hf O O O O Hf O Hf Hf Hf Hf Hf O O O O Hf O Hf O Hf Hf O O O O Hf O O Hf O Hf Hf Hf O O Hf Hf O Hf Hf O O O O Hf O O O O O O O O O O Nb O O O O Nb O O O O Nb W O O O W O O W Nb O O O O O O O O W", "tags": "100000100111101010100010000011111100110000011010001111111110111101101000122212212212222111111221112121211212122211211122211221112212212111221221111111111111111111111111111111", "positions_angstrom": [[3.983, 6.272, 11.782], [4.351, 6.326, 8.697], [2.448, 8.462, 7.848], [2.838, 4.144, 6.008], [7.627, 9.33, 5.15], [5.653, 1.527, 7.597], [5.174, 0.746, 8.901], [7.677, 0.293, 5.844], [6.146, 0.677, 6.278], [1.932, 6.341, 15.102], [5.389, 5.508, 12.018], [3.776, 6.375, 10.192], [4.0, 7.725, 12.482], [7.079, 5.138, 5.95], [7.607, 8.046, 13.566], [1.261, 4.443, 6.258], [1.684, 3.646, 10.326], [0.442, 7.311, 6.199], [4.19, 9.538, 10.608], [1.574, 8.473, 6.464], [0.241, 3.421, 5.456], [9.214, 2.897, 5.773], [9.023, 5.098, 11.879], [8.537, 1.519, 5.114], [8.112, 7.9, 5.78], [5.745, 7.101, 8.538], [7.882, 7.853, 7.401], [10.353, 6.924, 7.649], [9.542, 4.029, 9.631], [10.289, 0.138, 11.512], [0.125, 7.504, 9.181], [9.163, 10.059, 10.488], [8.376, 4.845, 10.434], [0.516, 6.105, 9.947], [7.291, 6.694, 8.39], [4.309, 4.074, 6.686], [4.364, 3.332, 10.874], [5.705, 3.963, 11.579], [3.362, 9.729, 8.196], [4.557, 2.524, 6.999], [8.149, 4.062, 5.389], [8.451, 0.153, 7.262], [8.473, 1.536, 8.131], [9.574, 8.625, 9.796], [3.829, 0.101, 9.464], [7.405, 5.312, 7.542], [1.465, 8.401, 9.124], [3.285, 7.091, 7.762], [7.002, 2.208, 8.2], [9.685, 7.836, 5.346], [4.1, 9.302, 12.189], [9.44, 4.08, 13.067], [8.058, 6.318, 9.762], [2.785, 5.414, 12.445], [9.52, 2.539, 12.529], [9.966, 1.013, 12.841], [2.35, 0.947, 13.518], [8.929, 0.873, 9.545], [0.766, 0.948, 13.772], [4.376, 4.826, 8.121], [2.867, 2.67, 10.919], [6.969, 4.023, 10.549], [2.621, 2.262, 12.514], [0.595, 4.533, 9.446], [0.984, 4.418, 7.877], [2.877, 1.295, 10.029], [2.834, 10.096, 12.766], [9.368, 2.627, 7.371], [9.562, 6.831, 15.474], [7.318, 6.586, 5.216], [1.026, 5.926, 5.62], [5.529, 4.662, 5.761], [0.903, 9.835, 20.779], [3.447, 6.305, 23.044], [5.934, 1.059, 24.803], [3.447, 9.804, 23.046], [6.278, 2.811, 20.741], [5.977, 6.305, 22.847], [0.73, 6.301, 22.868], [4.805, 4.598, 21.177], [5.934, 4.556, 24.801], [3.135, 1.051, 24.864], [4.855, 1.072, 21.187], [8.374, 8.053, 24.867], [0.689, 4.552, 24.824], [5.934, 8.061, 24.797], [8.704, 2.798, 23.052], [4.843, 2.849, 19.342], [6.147, 9.792, 20.714], [3.624, 7.947, 19.402], [4.799, 7.987, 21.139], [8.357, 7.83, 17.494], [10.083, 9.82, 19.266], [5.976, 9.812, 22.843], [1.986, 6.302, 24.447], [6.84, 10.192, 15.098], [0.915, 6.336, 20.693], [8.88, 4.407, 19.46], [9.822, 1.05, 23.347], [8.767, 1.051, 19.55], [7.227, 9.803, 24.431], [3.735, 4.022, 17.308], [0.731, 9.803, 22.866], [2.133, 0.963, 20.886], [10.105, 4.509, 21.161], [1.986, 2.8, 24.447], [7.316, 7.884, 20.752], [9.819, 4.55, 23.349], [7.553, 9.846, 19.278], [7.227, 6.303, 24.434], [1.986, 9.802, 24.448], [8.704, 9.801, 23.05], [2.287, 6.286, 19.107], [10.114, 2.734, 19.262], [5.979, 2.801, 22.844], [0.97, 2.811, 20.744], [2.086, 4.613, 20.999], [7.346, 1.055, 21.026], [7.227, 2.799, 24.433], [3.134, 8.052, 24.863], [4.565, 4.554, 23.328], [3.493, 4.572, 19.534], [6.174, 6.212, 20.699], [0.731, 2.796, 22.865], [3.45, 2.803, 23.048], [8.841, 8.218, 19.454], [3.632, 1.211, 19.538], [2.089, 10.033, 18.581], [4.564, 8.056, 23.325], [4.567, 1.054, 23.327], [2.108, 8.192, 20.716], [0.69, 8.054, 24.824], [8.373, 4.549, 24.865], [7.651, 2.618, 15.762], [9.82, 8.052, 23.349], [7.399, 4.579, 20.947], [10.075, 1.044, 21.207], [6.03, 0.888, 17.629], [0.691, 1.054, 24.824], [8.377, 1.049, 24.866], [7.626, 2.757, 19.161], [8.704, 6.302, 23.055], [3.133, 4.554, 24.862], [3.039, 0.905, 14.983], [6.097, 3.203, 12.944], [7.967, 6.078, 17.022], [5.477, 9.88, 12.834], [4.79, 6.306, 19.188], [3.687, 8.641, 17.02], [7.265, 5.786, 18.735], [2.599, 10.004, 16.835], [9.87, 6.35, 19.393], [6.511, 5.366, 15.802], [0.414, 4.478, 13.598], [4.034, 4.249, 14.605], [6.511, 3.828, 14.761], [3.591, 2.773, 16.114], [8.245, 4.32, 14.114], [2.352, 2.852, 19.255], [0.374, 8.038, 13.355], [7.235, 0.95, 16.43], [3.422, 1.338, 17.325], [7.843, 9.793, 11.446], [7.279, 9.674, 13.278], [2.242, 4.728, 14.142], [8.727, 0.67, 17.297], [1.932, 3.237, 15.391], [4.594, 9.807, 19.358], [1.074, 9.1, 15.926], [5.305, 2.375, 15.53], [9.159, 4.774, 17.333], [8.772, 0.287, 13.66], [10.103, 8.116, 21.22], [0.553, 7.595, 14.99]]}, "run_times": ["melt and quench of 2 cells with the learned potential PET-MAD, 64 runs (174 atoms): 2,181 to 5,642 s each on 4 vCPUs (AMD EPYC, Intel Xeon).", "r²SCAN relaxation, 128 runs (174 atoms): 111 to 949 s each on 16 vCPUs (AMD EPYC, Intel Xeon).", "HSE06 single point, 4 runs (174 atoms): 442 to 530 s each on 16 vCPUs (AMD EPYC)."]}